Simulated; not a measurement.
{"material": "amorphous SiO₂/largely crystalline HfO₂ with an oxide layer of 50% Mg and 50% Sm", "family": "dipole layers between amorphous silica and largely crystalline hafnia", "design": {"dopant": "Mg", "codopant": "Sm", "share": 50}, "added_cations_1e14_per_cm2": {"Mg": 3.63, "Sm": 3.63}, "method": "Learned potentials made this structure. NEP89 quenched the two films, and PET-MAD relaxed them, and then, with every mass set to 25 u, melted the middle of the stack at 5000 K, held it at 3200 K for 4.5 ps, cooled it to 1400 K in 9 ps and then to 100 K, and relaxed it. r²SCAN in our DFT code at 500 eV (PAW, Γ point, dipole correction) then relaxed it for up to 12 steps, towards 0.12 eV/Å. Atoms tagged 0 stayed where the potentials put them, and those tagged 2 moved as one body. The undoped stacks' and crystalline oxides' values were calculated beforehand in our DFT code, with the same PAW files. A threshold shift is the vacuum step of a blank, which is the same stack with a layer of HfO₂, less this stack's. The learned potential is poor for open 4f shells, so it melted Y in place of Sm, and only the DFT relaxation tells the two apart. There Sm is trivalent, with its 4f electrons held in the core, so their levels are left out of the gap.", "check_against_measurements": "This method missed its check: for six elements, differences between mean shifts were 0.32 V off, where 0.25 was allowed and predicting no change gives 0.44. That supports a large change's direction, and not its size. The other quantities are unchecked. No measured shift was compared for Sm.", "limits": "There is no silicon channel, gate metal or fixed charge, and the layer was put at the interface by hand. The potentials have no explicit long-range electrostatics. PET-MAD's energies favour large dipoles more than r²SCAN's do, so it probably exaggerates differences between layers. The slab's free faces can set its gap. The melt's height is fixed by an assumed volume for each oxide, which the added thickness mostly repeats.", "note": "This is one small glass. Its step scatters from glass to glass by 0.6 to 1.2 V, depending on the layer, so only the mean of many is a prediction. A state's shares are as our DFT code divides it among the atoms, and another division would give other shares.", "caution": "Some of these results are doubtful; see the notes after them.", "zero_of_the_shifts": "The blank only adds HfO₂ to HfO₂, which should shift nothing, yet its vacuum step lies 0.26 ± 0.05 V from that of the stack with no layer, for an unknown cause. So the zero of these shifts is unsure by about that much, and those from the blank were mostly more negative than the measured ones.", "threshold_shift_of_all_cells_V": {"mean": -0.436, "standard_error": 0.072, "cells": 128, "mean_from_the_stack_with_no_layer": -0.172}, "r2SCAN": {"vacuum_step_hafnia_less_silica_eV": -2.245, "slab_gap_eV": 2.814, "highest_filled_state_shares": {"Si": 0.03, "O": 0.95, "Hf": 0.0, "Mg": 0.02, "Sm": 0.0}, "lowest_empty_state_shares": {"Si": 0.0, "O": 0.42, "Hf": 0.51, "Mg": 0.0, "Sm": 0.06}, "threshold_shift_V": 0.462, "largest_force_left_eV_per_angstrom": 0.095, "dopants": {"Mg": {"effective_coordination_number": 3.98, "oxygen_bond_angstrom": 2.023, "share_of_its_oxygens_on_Si": 0.71, "share_of_its_oxygens_on_Hf": 0.59}, "Sm": {"effective_coordination_number": 5.19, "oxygen_bond_angstrom": 2.332, "share_of_its_oxygens_on_Si": 0.62, "share_of_its_oxygens_on_Hf": 0.57}}, "Si_O_Si_bridges": 36, "oxygens_on_one_Si": 25, "O_O_bonds": 0}, "structure_from_the_learned_potentials": {"cell_angstrom": [10.5, 10.5, 29.0], "elements": "Si Si Si O O Si O Si O O O O O Si O Si O Si O O O Si O O Si O O O O O Si Si Si O Si Si O Si O O O O Si O Si O O O O O Si Si O O O Si Si O O O Si O O Si O O O O O O O O O O Hf O Hf Hf Hf O O Hf O O O O O O Hf Hf O Hf Hf O O Hf Hf O O Hf Hf Hf O O O Hf O Hf O Hf Hf O O O O O Hf O O Hf O O O O O O O O O O Hf O O O O O Hf O O Hf O O O Hf O Mg O O O Sm O Sm O Mg Mg O O Mg Sm Sm O O", "tags": "011111111000010101011101111100100011001111100111110000000001000010010111211122221121122112212122121221212111221211121122111121211211222121222221111111111111111111", "positions_angstrom": [[6.223, 4.49, 6.657], [6.079, 4.37, 9.801], [8.757, 3.796, 11.329], [2.51, 2.109, 11.153], [10.059, 9.352, 11.066], [3.056, 6.064, 13.39], [3.893, 7.353, 9.849], [9.32, 0.104, 11.728], [1.007, 4.949, 9.416], [4.187, 0.811, 6.007], [7.568, 8.087, 6.108], [6.368, 3.982, 8.185], [7.666, 4.291, 5.909], [5.074, 7.945, 17.271], [9.73, 7.758, 7.59], [1.706, 1.062, 12.173], [4.166, 2.169, 8.201], [6.816, 2.658, 16.13], [9.373, 4.705, 7.844], [9.876, 1.004, 17.958], [2.166, 9.091, 15.952], [2.065, 10.44, 15.034], [4.89, 8.663, 6.462], [3.517, 0.753, 15.271], [8.938, 8.845, 14.162], [6.075, 5.984, 10.183], [6.248, 8.797, 10.624], [9.41, 5.257, 11.727], [3.679, 10.112, 8.3], [10.27, 10.38, 7.317], [7.155, 9.998, 9.666], [9.988, 9.17, 8.331], [6.169, 7.696, 6.917], [6.127, 0.39, 8.482], [5.468, 7.46, 9.786], [4.106, 2.423, 11.236], [9.416, 6.224, 5.56], [9.2, 7.764, 6.055], [9.588, 3.198, 10.069], [2.021, 5.369, 12.338], [4.88, 7.039, 15.979], [1.341, 7.589, 11.3], [1.079, 9.022, 10.584], [8.571, 9.499, 9.008], [10.389, 3.931, 8.856], [3.798, 4.9, 14.314], [7.883, 0.337, 10.966], [7.232, 3.82, 10.761], [4.143, 7.038, 12.706], [0.062, 1.17, 11.905], [9.216, 4.729, 6.214], [3.746, 9.859, 6.68], [6.428, 7.874, 8.541], [5.076, 3.48, 6.052], [2.205, 9.547, 6.14], [0.645, 10.102, 5.984], [0.906, 2.618, 6.314], [0.977, 9.071, 8.951], [0.717, 1.18, 5.512], [4.656, 3.74, 10.4], [3.995, 2.358, 6.581], [5.842, 6.102, 6.619], [2.51, 2.918, 6.189], [4.596, 0.791, 8.963], [4.724, 1.06, 10.54], [0.59, 2.769, 7.934], [10.373, 3.712, 5.638], [2.138, 10.13, 11.128], [10.183, 8.895, 5.289], [7.396, 8.883, 14.635], [5.054, 9.456, 13.339], [4.494, 2.458, 12.8], [9.688, 4.693, 21.889], [5.365, 3.006, 15.377], [0.115, 6.346, 12.737], [1.646, 3.22, 18.786], [0.939, 0.558, 22.182], [6.188, 8.466, 23.279], [2.684, 3.22, 23.281], [6.188, 9.94, 21.89], [5.085, 4.92, 17.502], [9.808, 10.334, 19.437], [6.187, 1.968, 21.696], [0.798, 8.417, 19.189], [2.255, 6.194, 17.668], [4.436, 1.923, 23.654], [0.937, 1.928, 23.654], [4.544, 0.597, 20.025], [6.131, 1.942, 19.429], [9.687, 3.222, 23.281], [2.689, 9.943, 21.896], [0.819, 2.12, 17.157], [6.184, 3.219, 23.281], [7.6, 1.61, 15.172], [0.938, 7.176, 23.655], [9.69, 8.471, 23.283], [2.425, 7.233, 19.464], [2.688, 1.97, 21.696], [0.934, 5.944, 20.056], [4.437, 0.556, 22.181], [4.435, 5.805, 22.174], [9.774, 6.875, 19.288], [6.19, 7.217, 21.692], [4.264, 5.889, 19.983], [7.933, 1.924, 23.652], [0.867, 7.262, 15.931], [7.886, 6.203, 19.974], [2.768, 1.678, 19.615], [7.938, 7.173, 23.648], [0.937, 5.81, 22.178], [6.069, 5.362, 19.206], [0.933, 4.37, 23.708], [6.988, 3.663, 19.467], [1.029, 0.594, 20.149], [10.347, 5.914, 14.72], [4.436, 4.364, 23.702], [3.426, 2.76, 14.479], [10.122, 3.23, 16.036], [9.693, 1.972, 21.698], [2.688, 8.469, 23.281], [6.435, 1.814, 17.469], [8.779, 2.964, 12.688], [2.577, 3.372, 16.313], [7.76, 0.395, 20.006], [7.936, 4.366, 23.704], [6.21, 7.331, 18.28], [9.69, 9.943, 21.894], [3.814, 8.286, 18.337], [2.041, 7.019, 14.264], [6.186, 4.69, 21.889], [3.132, 4.365, 17.918], [8.748, 8.631, 19.109], [4.439, 7.171, 23.648], [2.686, 7.22, 21.694], [9.698, 7.222, 21.695], [2.411, 0.875, 17.86], [7.936, 5.805, 22.177], [9.966, 6.384, 17.357], [2.684, 4.692, 21.893], [7.937, 0.555, 22.181], [4.44, 9.613, 23.706], [7.936, 9.615, 23.707], [0.94, 9.618, 23.711], [5.594, 5.21, 15.412], [7.402, 4.195, 16.219], [3.436, 9.942, 17.248], [1.767, 2.176, 13.504], [1.976, 10.21, 13.415], [0.817, 0.841, 15.538], [5.879, 0.005, 14.929], [9.08, 10.325, 13.356], [6.334, 7.72, 12.944], [5.351, 9.496, 16.838], [2.311, 6.029, 10.308], [3.349, 8.933, 12.516], [6.694, 5.958, 14.075], [10.064, 8.635, 15.296], [9.247, 4.956, 16.07], [6.795, 8.676, 19.902], [9.698, 1.968, 14.26], [4.278, 3.036, 19.167], [9.076, 7.73, 12.996]]}, "structure_after_r2SCAN": {"cell_angstrom": [10.5, 10.5, 29.0], "elements": "Si Si Si O O Si O Si O O O O O Si O Si O Si O O O Si O O Si O O O O O Si Si Si O Si Si O Si O O O O Si O Si O O O O O Si Si O O O Si Si O O O Si O O Si O O O O O O O O O O Hf O Hf Hf Hf O O Hf O O O O O O Hf Hf O Hf Hf O O Hf Hf O O Hf Hf Hf O O O Hf O Hf O Hf Hf O O O O O Hf O O Hf O O O O O O O O O O Hf O O O O O Hf O O Hf O O O Hf O Mg O O O Sm O Sm O Mg Mg O O Mg Sm Sm O O", "tags": "011111111000010101011101111100100011001111100111110000000001000010010111211122221121122112212122121221212111221211121122111121211211222121222221111111111111111111", "positions_angstrom": [[6.223, 4.49, 6.657], [6.026, 4.428, 9.764], [8.718, 3.911, 11.261], [2.49, 2.191, 11.121], [10.038, 9.477, 11.053], [2.946, 6.223, 13.355], [3.828, 7.47, 9.807], [9.272, 0.238, 11.664], [0.99, 4.961, 9.418], [4.187, 0.811, 6.007], [7.568, 8.087, 6.108], [6.368, 3.982, 8.185], [7.666, 4.291, 5.909], [4.903, 8.143, 17.157], [9.73, 7.758, 7.59], [1.649, 1.185, 12.138], [4.166, 2.169, 8.201], [6.693, 2.878, 16.109], [9.373, 4.705, 7.844], [9.647, 1.25, 17.808], [2.084, 9.287, 15.93], [1.972, 10.624, 15.004], [4.89, 8.663, 6.462], [3.419, 0.935, 15.273], [8.853, 9.017, 14.111], [5.943, 6.031, 10.154], [6.211, 8.864, 10.575], [9.372, 5.365, 11.674], [3.679, 10.112, 8.3], [10.27, 10.38, 7.317], [7.148, 10.027, 9.626], [9.988, 9.17, 8.331], [6.169, 7.696, 6.917], [6.127, 0.39, 8.482], [5.405, 7.527, 9.752], [4.091, 2.451, 11.223], [9.416, 6.224, 5.56], [9.2, 7.764, 6.055], [9.569, 3.23, 10.065], [1.916, 5.48, 12.338], [4.713, 7.292, 15.835], [1.282, 7.69, 11.303], [1.046, 9.118, 10.575], [8.571, 9.499, 9.008], [10.389, 3.931, 8.856], [3.712, 5.065, 14.261], [7.845, 0.43, 10.885], [7.215, 3.955, 10.694], [4.033, 7.173, 12.654], [0.012, 1.3, 11.858], [9.216, 4.729, 6.214], [3.746, 9.859, 6.68], [6.428, 7.874, 8.541], [5.076, 3.48, 6.052], [2.205, 9.547, 6.14], [0.645, 10.102, 5.984], [0.906, 2.618, 6.314], [0.977, 9.071, 8.951], [0.717, 1.18, 5.512], [4.649, 3.75, 10.39], [3.995, 2.358, 6.581], [5.842, 6.102, 6.619], [2.51, 2.918, 6.189], [4.596, 0.791, 8.963], [4.693, 1.074, 10.542], [0.59, 2.769, 7.934], [10.373, 3.712, 5.638], [2.095, 10.23, 11.11], [10.183, 8.895, 5.289], [7.323, 9.051, 14.615], [4.962, 9.616, 13.244], [4.445, 2.496, 12.805], [9.422, 5.097, 21.763], [5.257, 3.212, 15.332], [0.029, 6.493, 12.701], [1.441, 3.499, 18.686], [0.673, 0.962, 22.056], [5.922, 8.87, 23.152], [2.418, 3.624, 23.155], [5.922, 10.344, 21.763], [4.869, 5.21, 17.457], [9.562, 10.628, 19.321], [5.922, 2.372, 21.57], [0.517, 8.801, 19.073], [2.026, 6.51, 17.55], [4.17, 2.327, 23.528], [0.672, 2.332, 23.528], [4.361, 0.844, 19.883], [5.922, 2.339, 19.337], [9.422, 3.626, 23.155], [2.423, 10.347, 21.769], [0.64, 2.361, 17.094], [5.919, 3.623, 23.154], [7.518, 1.863, 15.165], [0.672, 7.58, 23.528], [9.425, 8.875, 23.157], [2.144, 7.583, 19.348], [2.422, 2.374, 21.569], [0.662, 6.333, 19.932], [4.172, 0.96, 22.054], [4.17, 6.209, 22.048], [9.444, 7.254, 19.184], [5.925, 7.621, 21.566], [3.977, 6.239, 19.876], [7.668, 2.328, 23.526], [0.757, 7.465, 15.89], [7.704, 6.421, 19.892], [2.545, 1.979, 19.51], [7.673, 7.578, 23.522], [0.671, 6.214, 22.052], [5.848, 5.717, 19.18], [0.668, 4.774, 23.581], [6.791, 4.016, 19.33], [0.757, 0.973, 20.029], [10.251, 6.113, 14.69], [4.17, 4.769, 23.576], [3.329, 2.951, 14.433], [10.017, 3.52, 15.988], [9.428, 2.377, 21.571], [2.423, 8.873, 23.155], [6.242, 2.019, 17.414], [8.63, 3.074, 12.6], [2.467, 3.611, 16.255], [7.508, 0.851, 19.886], [7.67, 4.77, 23.577], [6.045, 7.527, 18.152], [9.424, 10.347, 21.768], [3.675, 8.548, 18.266], [1.949, 7.193, 14.229], [5.921, 5.094, 21.763], [2.931, 4.665, 17.841], [8.366, 8.991, 19.073], [4.173, 7.576, 23.521], [2.421, 7.624, 21.568], [9.433, 7.626, 21.569], [2.242, 1.112, 17.806], [7.671, 6.209, 22.05], [9.724, 6.706, 17.288], [2.419, 5.097, 21.766], [7.672, 0.959, 22.055], [4.174, 10.017, 23.58], [7.671, 10.019, 23.58], [0.674, 10.023, 23.585], [5.468, 5.404, 15.396], [7.247, 4.406, 16.271], [3.363, 10.254, 17.182], [1.706, 2.335, 13.446], [1.898, 10.374, 13.393], [0.756, 1.052, 15.523], [5.787, 0.255, 14.835], [8.969, 10.474, 13.28], [6.294, 7.841, 12.877], [5.296, 9.719, 16.889], [2.239, 6.13, 10.268], [3.271, 9.063, 12.465], [6.677, 6.086, 14.14], [9.995, 8.87, 15.23], [9.065, 5.226, 16.021], [6.217, 9.365, 19.567], [9.613, 2.149, 14.206], [4.053, 3.349, 19.119], [8.99, 7.882, 12.961]]}, "notes_on_the_results": {"known_limit": "Where our DFT code holds a lanthanide's 4f shell in the core, it uses pslibrary's PAW files with an added f projector. That projector was set by agreement with VASP, so a repeat in VASP isn't wholly independent. "}, "run_times": ["melt and quench of 2 cells with the learned potential PET-MAD, 64 runs (162 atoms): 2,073 to 5,385 s each on 4 vCPUs (AMD EPYC, Intel Xeon).", "r²SCAN relaxation in our DFT code, 128 runs (162 atoms): 126 to 837 s each on 16 vCPUs (AMD EPYC, Intel Xeon).", "HSE06 single point in our DFT code, 4 runs (162 atoms): 454 to 574 s each on 16 vCPUs (AMD EPYC)."]}